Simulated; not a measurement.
{"step": "Al(C2H5)2(Cp)* → Al(C2H5)(Cp)* + C2H5*", "abbreviations": {"Cp": "cyclopentadienyl, C5H5"}, "face": "Al₃Sc(111)", "about": "Part of a network of reactions for the thermal atomic layer deposition of Al3Sc on itself. The slab was cut from the crystal at rev-vdW-DF2's lattice (a = 4.094 Å), and is 7.3 Å thick, with its lowest 50% of atoms held and Al and Sc outermost. In rev-vdW-DF2 it had the lowest surface energy of 9 endings of 5 low-index faces that aren't polar, each in its smallest cell, at chemical potentials midway between those of the film's equilibria with its two neighbouring solids. In rev-vdW-DF2's tests of this slab with Cl, CO and an adatom, a finer k-mesh than the energies' moved an energy of adsorption by up to 0.03 eV (2.3%), a wider cell (where the site was the same) by 0.04 eV (2.8%), and more held layers by 0.11 eV (7.6%), where the percentages are of those energies' mean size.", "method": "Plane-wave PAW DFT in our DFT code. rev-vdW-DF2 made the structures and vibrations, from starts that learned potentials proposed, and r²SCAN+rVV10, optB88-vdW and RPBE are single points on those structures. optB88-vdW is close kin to rev-vdW-DF2, so their agreement shows little, and RPBE has no dispersion, so it binds large fragments too weakly. A star marks what is adsorbed. Each fragment is alone in its cell on a clean face, where a film that grows is crowded and rough. Energies are electronic, with no zero-point energy unless they say so. The slab is Al84Sc28, with its lowest 56 atoms held, in a cell of 2.03 nm² by 25 Å, with a dipole correction. Its k-mesh is 2×2 shifted for structures and 2×2 shifted for energies, which are extrapolated from a Gaussian smearing of 0.2 eV. Each energy had a search for lower electronic states. rev-vdW-DF2's also tested for a magnet, and the other methods have spin only where it found one. Wavenumbers are with the slab held still, so by the reduced mass the stretch of a bond to one of its atoms is too low, by up to about half where that atom is much the lighter. Reactants and products are each at their lowest found, and apart, from runs that aren't among those timed here. Free molecules and solids were relaxed in rev-vdW-DF2 too, in cells and meshes of their own, and each method has one cutoff for them and the slab. Atoms count as bonded within 1.22 times the sum of their covalent radii plus 0.1 Å, and hollows of different stacking aren't told apart.", "search": "The learned potential PET-MAD began 18 scans and 40 guesses with the bonds half made, and refined the lowest, which it also tried at 24 other places. Another learned potential climbed from 32 copies of the lowest tops. DFT tried 4 of the lowest paths, and a lower one may exist. Moves between sites and conformers are taken to be faster than the step. One calculator jumped between all these structures, which is the likely cause of any warning on its trajectory's energy.", "known_errors": ["Against 15 barriers of small molecules on Ru, Rh, Ir and NiAl, derived from measurements (three are those of functionals that match molecular beams, one of them RPBE), the mean absolute error was 0.41 eV (46% of the mean size) in rev-vdW-DF2, 0.50 (55%) in r²SCAN+rVV10, 0.35 (39%) in optB88-vdW and 0.16 (18%) in RPBE. On average rev-vdW-DF2 put the 7 from the gas 0.56 eV (77%) too low, the 5 splittings on the surface 0.29 eV (31%) too low and the 3 recombinations 0.28 eV (22%) too high. In rev-vdW-DF2, 29 differences between them of over 0.2 eV (0.87 on average) were 58% off, and 86% had the right sign. So rev-vdW-DF2 missed our pass mark (0.2 eV and 25%, with differences under 50% off and 85% right in sign). RPBE met it. Trends between faces are barely tested. No measured case had a halogen, a precursor or a large ligand, or was on Mo or a silicide.", "In all 26 whole reactions that were checked against tabulated enthalpies (of metal halides, carbonyls and RuO₄), all four methods put the way from the gaseous precursor to the film too far uphill, by a mean 1.6 to 1.9 eV a molecule (47% to 57% of the mean size). Their spread doesn't show this error, and how it's shared among the steps is unknown.", "A random 162 steps were searched again on PET-MAD alone, about three times as hard and from another seed. In rev-vdW-DF2 its top was over 0.1 eV lower (about 14% of a typical barrier) in 24, and that much higher in 11. Only 10 of the lower ones were converged saddles that lead to the products, and those were at most 0.5 eV lower.", "As a test of the program alone, VASP made r²SCAN+rVV10 single points on the same structures for 1099 steps of smaller fragments without spin. Its barriers differed from our DFT code's by a mean 0.004 eV (0.6% of their mean size), and by at most 0.03."], "outcome": "The top is a saddle that was converged on DFT's forces, with a negative curvature along its mode. DFT relaxations from its two sides gave the structures before and after it. Those could stop at 0.05 eV/Å, so either may be a shelf and no true minimum.", "top_above_the_reactants_eV": {"rev-vdW-DF2": 0.44, "r²SCAN+rVV10": 0.5, "optB88-vdW": 0.35, "RPBE": 0.19, "range": "0.31 eV, 84% of their mean size (0.15 eV without RPBE)"}, "top_above_the_free_molecule_eV": {"rev-vdW-DF2": -1.15, "r²SCAN+rVV10": -1.18, "optB88-vdW": -1.18, "RPBE": 0.58, "range": "1.76 eV, 172% of their mean size (0.03 eV without RPBE)", "signs": "differ, but only by RPBE's"}, "reaction_energy_eV": {"rev-vdW-DF2": -0.08, "r²SCAN+rVV10": -0.06, "optB88-vdW": -0.12, "RPBE": -0.43, "range": "0.37 eV, 214% of their mean size (0.06 eV without RPBE)", "signs": "agree"}, "rates": {"about": "By transition-state theory, at kT/h over the highest in free energy of the top and the two sides, with no tunnelling, diffusion or count of equivalent paths. Where two fragments meet, a constant is per site, and is to be multiplied by both coverages. The adsorbate's atoms vibrate harmonically on a rigid slab, with imaginary modes and those under 50 cm⁻¹ raised to that, which understates the entropy of what is loosely bound.", "°C": [200, 300, 400], "forward": {"rev-vdW-DF2_zero_point_change_to_the_top_eV": 0.02, "rev-vdW-DF2_prefactor_over_the_top_at_300_°C_per_s": "1.3e+13", "log10_rate_constant_per_s": {"rev-vdW-DF2": [8.2, 9.1, 9.7], "r²SCAN+rVV10": [7.5, 8.5, 9.2], "optB88-vdW": [9.1, 9.8, 10.3], "RPBE": [10.9, 11.3, 11.6], "range": [3.4, 2.8, 2.4], "range_without_RPBE": [1.6, 1.3, 1.1]}}, "backward": {"rev-vdW-DF2_zero_point_change_to_the_top_eV": 0.0, "rev-vdW-DF2_prefactor_over_the_top_at_300_°C_per_s": "1.1e+12", "log10_rate_constant_per_s": {"rev-vdW-DF2": [6.6, 7.6, 8.2], "r²SCAN+rVV10": [6.1, 7.1, 7.8], "optB88-vdW": [7.0, 7.9, 8.5], "RPBE": [5.5, 6.7, 7.5], "range": [1.5, 1.2, 1.0], "range_without_RPBE": [0.9, 0.8, 0.7]}}, "from_the_gas": {"about": "Of an ideal gas that is trapped at every collision, and then either leaves or takes this step, on 15 sites a nm².", "collisions_per_site_and_s_at_10_Pa": [6600.0, 6000.0, 5500.0], "log10_chance_per_collision": {"rev-vdW-DF2": [0.0, 0.0, 0.0], "r²SCAN+rVV10": [0.0, 0.0, 0.0], "optB88-vdW": [0.0, 0.0, 0.0], "RPBE": [-13.0, -11.8, -11.0], "range": [13.0, 11.8, 11.0], "range_without_RPBE": [0.0, 0.0, 0.0]}}}, "in_rev-vdW-DF2": {"apart": {"Al(C2H5)2(Cp)*": "Al to 2 Al and 1 Sc; C to 1 Sc (×3); H to 1 Sc; C to 1 Al and 1 Sc (×2); C to 1 Al", "Al(C2H5)(Cp)*": "Al to 2 Al and 1 Sc; C to 1 Sc", "C2H5*": "C to 1 Al and 1 Sc; C to 1 Sc"}, "along_the_path": {"before": {"eV_against_the_top_on_the_structures_mesh": -0.35, "parting_Al1–C9_Å": 2.02, "bonded": "Al to 2 Al and 1 Sc; C to 1 Sc (×2); H to 1 Sc"}, "top": {"eV_against_the_top_on_the_structures_mesh": 0.0, "parting_Al1–C9_Å": 2.65, "bonded": "Al to 2 Al and 1 Sc; C to 1 Al; C to 1 Sc (×2)"}, "after": {"eV_against_the_top_on_the_structures_mesh": -0.47, "parting_Al1–C9_Å": 4.21, "bonded": "Al to 2 Al and 1 Sc; C to 1 Al and 1 Sc; C to 1 Sc (×2)"}}, "at_the_top": {"bonds_to_the_slab_Å": {"Al1–Al(s)": [2.58, 2.8], "Al1–Sc(s)": [2.91], "C9–Al(s)": [2.15], "C12–Sc(s)": [2.82], "C20–Sc(s)": [2.74]}, "own_bonds_Å": {"Al1–C2": 2.01, "C2–C5": 1.54, "C9–C12": 1.53, "C16–C18": 1.38, "C18–C20": 1.44, "C20–C22": 1.39, "Al1–C24": 2.08, "C16–C24": 1.47, "C22–C24": 1.46}, "bader_charge_e": -1.16, "bader_charges_e": {"Al1": 1.16, "C2": -0.69, "C5": 0.04, "C9": -0.63, "C12": -0.04, "C16": -0.09, "C18": -0.07, "C20": -0.17, "C22": -0.07, "C24": -0.52}, "work_function_eV": {"clean": 4.43, "with_it": 4.01}, "d_band_centre_of_the_bonded_atoms_when_clean_eV": 1.96, "largest_move_of_a_slab_atom_Å": 0.22, "wavenumbers_cm-1": "109i 53 59 73 78 89 108 124 128 136 160 173 190 195 235 249 279 286 348 384 496 537 570 587 636 696 750 765 814 819 866 882 894 899 939 957 964 978 981 983 1021 1056 1096 1141 1188 1215 1218 1221 1289 1324 1354 1359 1363 1369 1398 1436 1437 1450 1468 1469 2732 2784 2837 2861 2902 2919 2925 2954 2974 2986 2989 3005 3110 3121 3128", "structure_Å": "Al1 0.00 0.00 2.07; C2 -1.87 -0.07 2.80; H3 -1.92 0.88 3.37; H4 -2.70 0.06 2.06; C5 -2.25 -1.25 3.70; H6 -2.30 -2.19 3.13; H7 -1.54 -1.40 4.52; H8 -3.25 -1.10 4.16; C9 0.57 -2.58 2.25; H10 -0.30 -3.25 2.37; H11 0.44 -1.85 3.08; C12 1.86 -3.35 2.55; H13 2.77 -2.82 2.20; H14 1.83 -4.37 2.09; H15 2.02 -3.55 3.62; C16 1.06 2.05 3.51; H17 0.14 2.51 3.86; C18 2.15 2.70 2.97; H19 2.24 3.78 2.82; C20 3.18 1.74 2.67; H21 4.21 1.97 2.37; C22 2.72 0.48 3.04; H23 3.29 -0.45 3.00; C24 1.35 0.61 3.53; H25 1.00 -0.02 4.36; Sc(s) -1.91 -0.09 -0.12; Al(s) 0.26 -2.06 0.19; Al(s) 0.85 0.84 -0.22; Sc(s) 2.49 -3.90 -0.14; Sc(s) 3.56 1.78 -0.04"}}, "notes": ["Whatever has over nine atoms other than H is in a wider cell than the rest. Each energy is taken against its own cell's clean slab.", "In RPBE the reactant lies above the free molecule at this structure, so that method's rates here mean little.", "No barrier was sought between the gas and its adsorbed state."], "doubts": ["Some of these results are doubtful; see the notes after them."], "notes_on_the_results": {"doubts": ["Al(C2H5)2(Cp)* has a ring that lies on the slab, and holds its Al by only one carbon, so it's well on the way to splitting."]}, "run_times": ["a search for a fragment's poses with the learned potential PET-MAD (137 atoms): 2,124 s on 16 vCPUs (AMD EPYC).", "a search for a step's saddles with the learned potential PET-MAD (137 atoms): 3,289 s on 16 vCPUs (AMD EPYC).", "rev-vdW-DF2 search for a saddle and its ends in our DFT code, with the learned potential PET-MAD choosing the steps, 2 runs (137 atoms): 677 to 1,378 s each on 16 vCPUs (AMD EPYC).", "rev-vdW-DF2 relaxation of a slab in our DFT code (112 atoms): 53 s on 16 vCPUs (AMD EPYC).", "rev-vdW-DF2 single point on a slab in our DFT code, with a search for lower electronic states, 3 runs (112 to 137 atoms): 30 to 324 s each on 16 vCPUs (AMD EPYC).", "r²SCAN+rVV10 single point on a slab in our DFT code, with a search for lower electronic states, 2 runs (112 to 137 atoms): 126 to 153 s each on 16 vCPUs (AMD EPYC).", "optB88-vdW single point on a slab in our DFT code, with a search for lower electronic states, 2 runs (112 to 137 atoms): 43 to 77 s each on 16 vCPUs (AMD EPYC).", "RPBE single point on a slab in our DFT code, with a search for lower electronic states, 2 runs (112 to 137 atoms): 31 to 48 s each on 16 vCPUs (AMD EPYC).", "searches for saddles and their ends with a learned potential, and not DFT (137 atoms): 31 s on one shared H100.", "rev-vdW-DF2 force constants of an adsorbate by finite differences in our DFT code, 5 runs (137 atoms): 509 to 792 s each on 16 vCPUs (AMD EPYC)."]}